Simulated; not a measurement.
{"formula": "NbSe2", "space_group": "R3m", "property": "vacancy", "of": {"defect": "Se vacancy", "site": ["Se", "3a", 0, 0, 0.4196], "charge": 0}, "method": {"name": "r²SCAN+rVV10 supercell, relaxed in a fixed cell", "program": "dft", "known_error": "In 25 pure metals the vacancy's energy was 0.3 eV from the measured one on average and up to 1.1 eV off; no alloy or metallic compound was checked, and of magnetic compounds only two oxides, whose O vacancies were 0.3 and 0.9 eV too high."}, "notes": ["Those differ slightly, which adds to the error of any difference between the runs, and can by itself fail a check.", "It is in a ferromagnetic supercell of 48 atoms that repeats every 10.3 Å.", "In the compound the chemical potential of Se is at most its element's, and wherever it is lower, the vacancy costs less by as much.", "An element's sites are numbered in the order in which the structure lists them.", "The remaining notes are on the crystal's structure and ground state.", "r²SCAN+rVV10 can give a metal moments that are too large, or that the real one lacks, and can choose the wrong order."], "caution": "The crystal's structure or ground state is in some doubt; see the notes after the results.", "values": {"formation_energy_with_its_atom_put_in_its_element_eV": 2.62, "the_same_with_no_atom_moved_eV": 3.41, "element_as": "trigonal Se (space group P3_121)", "change_of_net_moment_muB": null}, "structure": {"cell": {"a": 3.473, "c": 19.38}, "sites": [["Nb", "3a", 0, 0, 0], ["Se", "3a", 0, 0, 0.2474], ["Se", "3a", 0, 0, 0.4196]], "relaxed_in": "r²SCAN+rVV10", "starting_structure": "a measured one from the Crystallography Open Database"}, "ground_state": {"method": "r²SCAN+rVV10", "program": "dft", "energy_above_hull_meV_per_atom": 0, "magnetic_order": "ferromagnetic", "kind_of_order_is_decided_in_this_method": false}, "notes_on_the_results": {"notes": ["Of the sites that DFT relaxed, the cheapest is Se2.", "Relaxing moves the nearest atoms: 3 Nb by 0.26 Å outwards on average.", "A learned potential (PET-OMat) gave DFT its first guesses, and found no other low minimum by pushing the atoms around this vacancy. Also relaxed: Se1 from its first guess, 0.02 eV higher (its largest move is Se's 0.58 Å); Se2 from the undistorted crystal, 0.52 eV higher (its largest move is Nb's 0.10 Å); Se1 from the undistorted crystal, 0.52 eV higher (its largest move is Nb's 0.09 Å).", "The net moment changed by −8.2 μB, which is so much that the whole supercell's magnetisation has probably changed. So it isn't given as the vacancy's own, and the energy includes any such change.", "The remaining notes are on the crystal's structure and ground state.", "The magnetic order is undecided, since the lowest states are too close to rank with confidence.", "The gap depends on the order: in r²SCAN+rVV10 and on the same k-points, another state, with opposed spins and no net moment, has a gap of 0.26 eV."]}, "run_times": {"this_property": ["The learned potential PET-OMat, relaxations of a supercell with a vacancy (47 atoms, 2 defect positions): 47 s on 16 vCPUs (AMD EPYC).", "r²SCAN+rVV10 relaxation in a fixed cell, 5 runs (3×3×3 k-mesh, spin-polarised): from 93 s (47 atoms, 5 steps) to 2.3 min (48 atoms, 6 steps) on 16 vCPUs (AMD EPYC), summing to 10 min.", "r²SCAN+rVV10 single point, 3 runs (spin-polarised): from 36 s (3 atoms, 2,800 k-points) to 3.4 min (47 atoms, 175 k-points) on 16 vCPUs (AMD EPYC), summing to 7.0 min.", "r²SCAN+rVV10 single point (3 atoms, 432 k-points, spin-polarised): 5 s on 4 vCPUs (AMD EPYC).", "r²SCAN+rVV10 single point, 2 runs (47 atoms, 3×3×3 k-mesh, spin-polarised): 4.5 to 4.8 min each on 16 vCPUs (AMD EPYC).", "Together these used 7.3 vCPU-hours.", "Its runs, timed or not, include those on the perfect crystal, but not any shared ones behind its element's energy."]}}